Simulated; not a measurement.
{"formula": "Sr2Rh4ZnSb3", "space_group": "P-4m2", "property": "Bader charges", "method": {"name": "r²SCAN, with Bader's analysis of the density", "program": "our DFT code", "known_error": "In our tests on over 100 crystals, our DFT code's and VASP's mean charges of an element differed by 0.01 e in the median, and by about 0.3 e at most, in perchlorates, where our DFT code's match a calculation with all the electrons."}, "notes": ["Sites are numbered by element in the order of the structure's list, and are given only where an element's atoms differ by 0.05 e or more.", "A Bader charge is not an oxidation state: in a salt it's usually smaller, and in an alloy it also counts how the atoms share the space.", "Our own script averages the atoms' charges, and gives any maximum of the density on a bond between two like atoms of a non-metal or metalloid to those atoms.", "Electrons between the atoms, as in an electride, count as an atom's unless the density has a maximum there.", "The values leave out spin–orbit coupling."], "values": {"mean_charges_e": {"Sr": 1.41, "Rh": -0.78, "Zn": 0.27, "Sb": 0.01}, "charges_of_unlike_sites_e": {"Rh1": -0.59, "Rh2": -0.59, "Rh3": -0.97}, "mean_basin_volumes_Å3": {"Sr": 18.3, "Rh": 22.2, "Zn": 15.2, "Sb": 23.6}}, "structure": {"cell": {"a": 4.446, "c": 10.702}, "sites": [["Sr", "2g", 0, 0.5, 0.2559], ["Rh", "1a", 0, 0, 0], ["Rh", "1b", 0.5, 0.5, 0], ["Rh", "2g", 0, 0.5, 0.6237], ["Zn", "1c", 0.5, 0.5, 0.5], ["Sb", "1d", 0, 0, 0.5], ["Sb", "2g", 0, 0.5, 0.8663]], "relaxed_in": "r²SCAN", "starting_structure": "a calculated one from the Alexandria database"}, "ground_state": {"method": "r²SCAN", "program": "our DFT code", "energy_above_hull_meV_per_atom": 2, "magnetic_order": "none"}, "run_times": {"this_property": ["Our DFT code, r²SCAN single point with Bader charges (10 atoms, 432 k-points): 45 s on 4 vCPUs (AMD EPYC)."]}}